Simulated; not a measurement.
{"formula": "CsK4Pu3O12", "space_group": "C2/m", "property": "Bader charges", "method": {"name": "r²SCAN+U (U = 1 eV on Pu), with Bader's analysis of the density", "program": "our DFT code", "known_error": "In our tests on over 100 crystals, our DFT code's and VASP's mean charges of an element differed by 0.01 e in the median, and by about 0.3 e at most, in perchlorates, where our DFT code's match a calculation with all the electrons."}, "notes": ["Sites are numbered by element in the order of the structure's list, and are given only where an element's atoms differ by 0.05 e or more.", "A Bader charge is not an oxidation state: in a salt it's usually smaller, and in an alloy it also counts how the atoms share the space.", "Our own script averages the atoms' charges, and gives any maximum of the density on a bond between two like atoms of a non-metal or metalloid to those atoms.", "The values leave out spin–orbit coupling.", "The remaining notes are on the crystal's structure and ground state.", "With spin–orbit coupling a gap in r²SCAN+U is usually too narrow, so it needn't be nearer the real one than the gap without.", "r²SCAN+U can choose the wrong magnetic order, or give one to a crystal that really has none.", "With a U, an order of the f orbitals can distort a crystal far more than it really does."], "caution": "The crystal's structure or ground state is in some doubt; see the notes after the results.", "structure": {"cell": {"a": 8.76, "b": 12.457, "c": 7.597, "beta": 124.61}, "sites": [["Cs", "2a", 0, 0, 0], ["K", "2c", 0, 0, 0.5], ["K", "2d", 0, 0.5, 0.5], ["K", "4e", 0.25, 0.25, 0], ["Pu", "2b", 0, 0.5, 0], ["Pu", "4f", 0.25, 0.25, 0.5], ["O", "4h", 0, 0.2184, 0.5], ["O", "4i", 0.2652, 0, 0.9328], ["O", "8j", 0.0844, 0.3779, 0.2361], ["O", "8j", 0.1909, 0.1498, 0.2994]], "relaxed_in": "r²SCAN+U (U = 1 eV on Pu)", "starting_structure": "a calculated one from the Alexandria database"}, "values": {"mean_charges_e": {"Cs": 0.9, "K": 0.87, "Pu": 2.72, "O": -1.05}, "charges_of_unlike_sites_e": {"Pu1": 2.76, "Pu2": 2.69, "O1": -1.16, "O2": -0.94, "O3": -1.13, "O4": -0.96}, "mean_basin_volumes_Å3": {"Cs": 28.5, "K": 19.7, "Pu": 14.2, "O": 16.0}}, "ground_state": {"method": "r²SCAN+U", "program": "our DFT code", "energy_above_hull_meV_per_atom": 71, "magnetic_order": "ferrimagnetic"}, "notes_on_the_results": {"notes": ["The remaining notes are on the crystal's structure and ground state.", "The crystal's relaxation moved far from the starting structure.", "The crystal's relaxation began in space group Im-3m with 20 atoms in the primitive cell, and didn't keep that symmetry.", "The ground state's moments on plutonium are the spins alone, without the orbital moments that spin–orbit coupling brings. The real moments on plutonium, and their order, may be quite different, or they may vanish."]}, "run_times": {"this_property": ["Our DFT code, r²SCAN+U single point with Bader charges (20 atoms, 120 k-points, spin-polarised): 2.9 min on 16 vCPUs (Intel Xeon)."]}}